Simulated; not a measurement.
{"title": "Cu dissolved in RuAl", "series": ["Cu in intermetallic compounds, on a host atom's site", "Guests in RuAl, on the Al site", "Guests in RuAl, on the Ru site"], "method": "Plane-wave PAW DFT in our DFT code, in a neutral periodic cell of the ideal crystal, of fixed size, at 0 K, with no zero-point energy or spin–orbit coupling. The learned potential PET-MAD-S 1.6 proposed starting structures, and gives none of the values. r²SCAN relaxed them with quicker settings: a 2×2×2 k-mesh, a smearing of 0.2 eV, coarser grids, larger cores for a host's late metals, and plane waves that fade out around 390 eV. r²SCAN's energies are single points at those structures, on a 5×5×5 mesh (interpolated from a coarser one) with that cutoff at 450 eV and a search for lower electronic and magnetic states, and are extrapolated from a smearing of 0.1 eV to none. PBEsol, RPBE and optB86b-vdW gave single points on the coarse mesh, with spin only where r²SCAN has moments and with those structures stretched to each one's own lattice, and take r²SCAN's correction for the mesh.", "definitions": "A solution energy is that of putting one guest atom in the crystal, and is positive where that costs energy. The guest comes from face-centred cubic Cu. A removed host atom goes to a reservoir at either of two limits. Each is where the host meets that pure element (hexagonal close-packed Ru; face-centred cubic Al) or, if that comes first, where the other element's vacancies cost nothing. Each method has its own limits, which are named as in r²SCAN. These are outer bounds, which ignore antisites, the host's other compounds and any that the guest would form. A relaxation volume is by how much the defect would swell a free crystal, from the cell's pressure. The strain energy is roughly what that swelling would take off the solution energy, and hasn't been taken off. A route's highest saddle includes the making of any vacancy, and so is its activation energy in equilibrium, along its easiest direction. Routes and sites that aren't listed aren't compared, and may be lower.", "known_errors": "These solution energies haven't been checked against measurements. In compounds, activation energies were on average 51% off the measured ones, and 9 of 10 were too high. That misses our mark for the values. In tests, a final mesh 1.6 times as dense moved 9 solution energies by 0.03 eV on average (0.9% of their size, and 0.06 eV at most). Cells of twice the size moved 15 solution energies by 0.05 eV on average (1.4% of their size, and 0.19 eV at most). VASP in our DFT code's place moved 9 solution energies by 0.01 eV on average (0.3% of their size, and 0.03 eV at most).", "doubts": ["Some of these results are doubtful; see the notes after them."], "host": {"name": "RuAl", "structure": "CsCl type", "space_group": "Pm-3m (221)", "r²SCAN lattice constants, Å": [2.983, 2.983, 2.983], "r²SCAN bulk modulus, GPa": 220, "supercell": "108 sites, at least 12.66 Å from their images", "formation energy, eV per atom": {"r²SCAN": -0.71, "PBEsol": -0.63, "RPBE": -0.63, "optB86b-vdW": -0.63}, "r²SCAN mean Bader charges, e": {"Ru": -2.12, "Al": 2.12}, "r²SCAN chemical potentials, in eV from the pure elements'": {"Ru-rich": {"Ru": 0.0, "Al": -1.42}, "Al-rich": {"Ru": -1.42, "Al": 0.0}}}, "sites": {"on the Ru site": {"solution energy, eV": {"against pure Ru": {"r²SCAN": 0.2, "PBEsol": 0.23, "RPBE": 0.23, "optB86b-vdW": 0.23}, "Ru-rich": {"r²SCAN": 0.2, "PBEsol": 0.23, "RPBE": 0.23, "optB86b-vdW": 0.23}, "Al-rich": {"r²SCAN": -1.23, "PBEsol": -1.02, "RPBE": -1.03, "optB86b-vdW": -1.03}}, "agreement": "r²SCAN, PBEsol, RPBE and optB86b-vdW put its value against pure Ru from 0.20 to 0.23 eV, a spread of 15% of r²SCAN's value.", "in r²SCAN": {"guest's nearest atoms' distances, Å": {"Al": [2.63, 2.64, 2.64, 2.64, 2.64, 2.64, 2.64, 2.64], "Ru": [2.93, 2.93, 2.94, 2.94, 2.94, 2.94]}, "guest's Bader charge, e": -0.72, "guest's Bader volume, Å³": 15.1, "guest's moment, μB": 0.0, "relaxation volume, Å³": -0.7, "those distances in the perfect crystal, Å": {"Al": [2.58, 2.58, 2.58, 2.58, 2.58, 2.58, 2.58, 2.58], "Ru": [2.98, 2.98, 2.98, 2.98, 2.98, 2.98]}, "guest's distance from the site, Å": 0.0, "largest move of a host atom, Å": 0.05, "strain energy of the fixed cell, eV": 0.0, "atoms around the guest (x y z from it, Å)": "Al 1.52 1.52 1.52; Al 1.52 1.52 -1.52; Al -1.52 1.52 -1.52; Al -1.52 1.52 1.52; Al 1.52 -1.52 -1.52; Al 1.52 -1.53 1.52; Al -1.52 -1.52 -1.52; Al -1.52 -1.53 1.52; Ru 0.00 0.00 -2.93; Ru 0.00 0.00 2.93; Ru 2.94 0.00 0.00; Ru 0.00 2.94 0.00; Ru -2.94 0.00 0.00; Ru 0.00 -2.94 0.00"}}, "on the Al site": {"solution energy, eV": {"against pure Al": {"r²SCAN": 2.37, "PBEsol": 2.26, "RPBE": 2.22, "optB86b-vdW": 2.24}, "Ru-rich": {"r²SCAN": 0.95, "PBEsol": 1.0, "RPBE": 0.95, "optB86b-vdW": 0.98}, "Al-rich": {"r²SCAN": 2.37, "PBEsol": 2.26, "RPBE": 2.22, "optB86b-vdW": 2.24}}, "agreement": "r²SCAN, PBEsol, RPBE and optB86b-vdW put its value against pure Al from 2.22 to 2.37 eV, a spread of 6% of r²SCAN's value.", "in r²SCAN": {"guest's nearest atoms' distances, Å": {"Ru": [2.56, 2.56, 2.56, 2.56, 2.56, 2.56, 2.56, 2.56], "Al": [2.99, 2.99, 2.99, 2.99, 2.99, 3.0]}, "guest's Bader charge, e": 0.06, "guest's Bader volume, Å³": 10.6, "guest's moment, μB": 0.0, "relaxation volume, Å³": -1.4, "those distances in the perfect crystal, Å": {"Ru": [2.58, 2.58, 2.58, 2.58, 2.58, 2.58, 2.58, 2.58], "Al": [2.98, 2.98, 2.98, 2.98, 2.98, 2.98]}, "guest's distance from the site, Å": 0.0, "largest move of a host atom, Å": 0.02, "strain energy of the fixed cell, eV": 0.0, "atoms around the guest (x y z from it, Å)": "Ru -1.48 -1.48 1.48; Ru 1.48 -1.48 1.48; Ru 1.48 1.48 -1.48; Ru 1.48 1.48 1.48; Ru -1.48 -1.48 -1.48; Ru -1.48 1.48 1.48; Ru -1.48 1.48 -1.48; Ru 1.48 -1.48 -1.48; Al 0.00 0.00 2.99; Al 0.00 0.00 -2.99; Al 2.99 0.00 0.00; Al -2.99 0.00 0.00; Al 0.00 2.99 0.00; Al 0.00 -3.00 0.00"}}}, "compared": {"Ru-rich": {"lowest of these sites": {"r²SCAN": "Ru site", "PBEsol": "Ru site", "RPBE": "Ru site", "optB86b-vdW": "Ru site"}, "each route's highest saddle over the guest on its lowest site, eV": {"by Ru vacancies": {"r²SCAN": 3.92, "PBEsol": 4.07, "RPBE": 3.65, "optB86b-vdW": 3.82}, "by Al vacancies": {"PBEsol": 6.42, "RPBE": 5.79, "optB86b-vdW": 6.08}}, "lowest of these routes": {"r²SCAN": "by Ru vacancies", "PBEsol": "by Ru vacancies", "RPBE": "by Ru vacancies", "optB86b-vdW": "by Ru vacancies"}}, "Al-rich": {"lowest of these sites": {"r²SCAN": "Ru site", "PBEsol": "Ru site", "RPBE": "Ru site", "optB86b-vdW": "Ru site"}, "each route's highest saddle over the guest on its lowest site, eV": {"by Ru vacancies": {"r²SCAN": 2.5, "PBEsol": 2.82, "RPBE": 2.39, "optB86b-vdW": 2.56}, "by Al vacancies": {"r²SCAN": 10.6, "PBEsol": 10.17, "RPBE": 9.59, "optB86b-vdW": 9.85}}, "lowest of these routes": {"r²SCAN": "by Ru vacancies", "PBEsol": "by Ru vacancies", "RPBE": "by Ru vacancies", "optB86b-vdW": "by Ru vacancies"}}}, "notes_on_the_results": {"doubts": ["The route by Ru vacancies has doubts, which its own record lists.", "The route by Al vacancies has doubts, which its own record lists."]}, "run_times": ["r²SCAN relaxation of the perfect supercell, in our DFT code (108 atoms): 33 s on 16 vCPUs (AMD EPYC).", "r²SCAN single points at the full cutoff, on the fine mesh with a search for lower electronic states, and on the coarse mesh, in our DFT code, 3 runs (108 atoms): 963 to 2,181 s each on 16 vCPUs (AMD EPYC).", "single points in PBEsol, RPBE, optB86b-vdW, in our DFT code, 3 runs (108 atoms): 70 to 113 s each on 8 vCPUs (AMD EPYC).", "relaxations of a reference crystal or molecule in each functional, in our DFT code, 8 runs (1 to 4 atoms): 5 to 14 s each on 8 vCPUs (AMD EPYC).", "a search for single sites' forms with the learned potential PET-MAD-S 1.6, which only proposes structures, 2 runs (108 atoms): 40 to 59 s each on 4 vCPUs (Intel Xeon).", "r²SCAN relaxations of one site, in our DFT code, 2 runs (108 atoms): 39 to 46 s each on 8 vCPUs (AMD EPYC)."]}